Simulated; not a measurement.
{"formula": "LiCaUBr6", "space_group": "P-31c", "property": "refractive index and optical absorption", "method": {"name": "r²SCAN+U by independent particles, moved to HSE06's gap, without excitons, local fields, phonons or spin–orbit coupling", "program": "dft", "known_error": "We have no test on magnets, and in our tests on 54 other crystals with direct gaps over 1.2 eV, it missed the refractive index measured below the gap by 3% on average."}, "notes": ["In a magnet one shift for all transitions is crude, and those within an ion's own shell, which colour many such crystals, are missing. With uranium, spin–orbit coupling could lower the edge by anything from almost nothing to about 1.2 eV, and no value from this spectrum is corrected for that. If p, d or f levels of uranium form a band edge, spin–orbit coupling mixes them, which can brighten a weak or forbidden transition, though not one that parity forbids. r²SCAN+U misplaces the f levels of uranium, so the transitions from or to them are unreliable.", "Spin–orbit coupling, which is left out, splits a partly filled f shell, and may change the gap and this spectrum markedly.", "The onsets share the error of HSE06's gap. We have no test on such magnets, and in our tests on four magnetic dioxides of actinides HSE06 missed the measured gap by 0.3 eV on average.", "The remaining notes are on the crystal's structure and ground state.", "The ground state's moments on uranium are the spins alone, without the orbital moments that spin–orbit coupling brings. The real moments on uranium, and their order, may be quite different, or they may vanish.", "In our tests on UO₂, CeO₂ and CeF₃, the gap in r²SCAN+U was about 1 to 3 eV too narrow (against the measured gaps in Chen and Kaltsoyannis, J. Phys. Chem. C 126, 11426, 2022; Lukens et al., Chemical Science, 2023; and Itoh et al., Journal of Luminescence, 2009).", "With spin–orbit coupling a gap in r²SCAN+U is usually too narrow, so it needn't be nearer the real one than the gap without.", "r²SCAN+U can choose the wrong magnetic order, or give one to a crystal that really has none."], "caution": "The crystal's structure or ground state is in some doubt; see the notes after the results.", "values": {"refractive_index_at_long_wavelengths": 1.85, "electronic_permittivity": 3.43, "refractive_index_at_589_nm": 1.91, "refractive_index_at_589_nm_by_polarisation": {"across c": 1.91, "along c": 1.89}, "birefringence_at_long_wavelengths": 0.017, "birefringence_at_589_nm": 0.017, "abbe_number": 19, "onset_of_direct_absorption_at_1_per_μm_eV": 3.18, "onset_above_band_gap_eV": 0.01, "onset_of_direct_absorption_at_10_per_μm_eV": 3.51, "direct_absorption_at_589_nm_per_μm": 0, "efficiency_of_an_ideal_solar_cell_0.5_μm_thick_by_direct_absorption_percent": 2.7}, "structure": {"cell": {"a": 7.113, "c": 12.998}, "sites": [["Li", "2c", "1/3", "2/3", 0.25], ["Ca", "2b", 0, 0, 0], ["U", "2d", "2/3", "1/3", 0.25], ["Br", "12i", 0.0167, 0.3484, 0.1257]], "relaxed_in": "r²SCAN+U (U = 1 eV on uranium)", "starting_structure": "a calculated one from the Alexandria database"}, "ground_state": {"method": "r²SCAN+U", "program": "dft", "energy_above_hull_meV_per_atom": 37, "magnetic_order": "ferromagnetic", "kind_of_order_is_decided_in_this_method": false}, "notes_on_the_results": {"notes": ["Every transition is moved up by 0.64 eV, which makes the least direct gap 3.18 eV, as in HSE06. That is also its band gap, to within 0.02 eV.", "The transition across r²SCAN+U's least direct gap, at M, is weak: its Kane energy 2|p|²/m is 0.15 eV, as a mean over polarisations (0.16 across c and 0.13 along c). Several states lie at each end, and the Kane energy is summed over those at one end. The first transition at that point whose mean Kane energy is 1 eV or more lies 2.82 eV higher.", "Up to 10 eV, the mean ε₂, smoothed by 0.1 eV, has peaks of 1.4 at 3.6 eV, 4.5 at 7.2 eV and 4.7 at 8.9 eV.", "Sunlight (AM1.5G) offers 1.1 mA/cm² above the band gap of 3.17 eV, of which a film 500 nm thick on a mirror, with no reflection at its front, absorbs 1.0. With only the radiative loss of a perfect absorber with that gap, a film's efficiency would be 2.7%.", "The remaining notes are on the crystal's structure and ground state.", "The magnetic order is undecided, since the lowest states are too close to rank with confidence. The spins lie 7.1 Å or more apart and hardly couple, so they would be paramagnetic at all but the lowest temperatures.", "The gap depends on the order: in r²SCAN+U and on the same k-points, another state, with opposed spins and no net moment, has a gap that is 0.07 eV wider."]}, "run_times": {"this_property": ["HSE06 single point with band energies (18 atoms, 18 k-points, bands at 2 k-points, spin-polarised): 3.6 min on 16 vCPUs (Intel Xeon).", "HSE06 single point with band energies (18 atoms, 18 k-points, bands at 2 k-points, spin-polarised): 3.2 min on 32 vCPUs (Intel Xeon).", "PBEsol+U single point, 5 runs (18 atoms, 2×2×2 k-mesh, spin-polarised): 20 s to 5.1 min each on 4 vCPUs (Intel Xeon), summing to 12 min.", "PBEsol+U search for the lowest filling of the orbitals (18 atoms, 2×2×2 k-mesh, spin-polarised, light settings): 8.5 min on 4 vCPUs (Intel Xeon).", "r²SCAN+U single point with independent-particle optics, 2 runs (18 atoms, 75 k-points, spin-polarised): 47 s (1 k-point for the optics, 75 empty bands) and 9.3 min (133 empty bands, k·p interpolation between the k-points) on 16 vCPUs (Intel Xeon).", "Together these used 6.8 vCPU-hours."]}}